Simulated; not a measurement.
{"formula": "Na3Rh2NpS6", "space_group": "C2/m", "property": "a calculation that gave no result", "of": {"calculation": "an absorption spectrum", "settings": {"gap": "HSE06", "wavelength": 589, "thickness": 500}}, "method": {"name": "an absorption spectrum, for the crystal as relaxed in r²SCAN", "program": "dft"}, "notes": ["The remaining notes are on the crystal's structure and ground state.", "A partly filled 5f shell has several states in r²SCAN, and a calculation can end in one that is up to 0.1 eV per atom above the lowest, with another gap and another ranking of the magnetic orders.", "The ground state's moments on neptunium are the spins alone, without the orbital moments that spin–orbit coupling brings. The real moments on neptunium, and their order, may be quite different, or they may vanish.", "r²SCAN can choose the wrong magnetic order, or give one to a crystal that really has none."], "caution": "The crystal's structure or ground state is in some doubt; see the notes after the results.", "structure": {"cell": {"a": 6.298, "b": 10.906, "c": 7.044, "beta": 107.68}, "sites": [["Na", "2a", 0, 0, 0], ["Na", "4g", 0, 0.3413, 0], ["Rh", "4h", 0, 0.167, 0.5], ["Np", "2d", 0, 0.5, 0.5], ["S", "4i", 0.2019, 0, 0.7099], ["S", "8j", 0.2443, 0.1849, 0.2902]], "relaxed_in": "r²SCAN", "starting_structure": "a calculated one from the Alexandria database"}, "ground_state": {"method": "r²SCAN", "program": "dft", "energy_above_hull_meV_per_atom": 48, "magnetic_order": "antiferromagnetic"}, "notes_on_the_results": {"notes": ["The electrons settled in another state when the spectrum was calculated.", "The remaining notes are on the crystal's structure and ground state.", "In r²SCAN, a gap as narrow as this crystal's is often half the real one, or less."]}, "run_times": {"this_calculation": ["r²SCAN single point with independent-particle optics, with its SCF unconverged (24 atoms, 90 k-points, 134 empty bands, spin-polarised): 6.3 min on 16 vCPUs (Intel Xeon).", "r²SCAN single point with independent-particle optics (24 atoms, 90 k-points, 1 k-point for the optics, 73 empty bands, spin-polarised): 11 min on 16 vCPUs (Intel Xeon).", "Together these used 4.7 vCPU-hours."]}}